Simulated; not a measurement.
{"formula": "Li4MoBr6F", "space_group": "F-43m", "property": "altermagnetism and spin splitting", "method": {"name": "r²SCAN+U+rVV10 (U = 2.7 eV on Mo)", "program": "dft", "known_error": "Its classing of a given order agreed with a second analysis for all 137 antiferromagnets in our tests, so it is as sure as the calculated order and structure."}, "notes": ["The remaining notes are on the crystal's structure and ground state.", "r²SCAN+U+rVV10 can choose the wrong magnetic order, or give one to a crystal that really has none."], "caution": "The crystal's structure or ground state is in some doubt; see the notes after the results.", "values": {"is_altermagnet": false, "largest_spin_moment_within_a_sphere_μB": 2.31}, "structure": {"cell": {"a": 10.737}, "sites": [["Li", "16e", 0.3516, 0.3516, 0.3516], ["Mo", "4a", 0, 0, 0], ["Br", "24f", 0.2436, 0, 0], ["F", "4c", 0.25, 0.25, 0.25]], "relaxed_in": "r²SCAN+U+rVV10 (U = 2.7 eV on Mo)", "starting_structure": "a calculated one, made by putting other elements into a structure from the Materials Project or the Crystallography Open Database and relaxing it with the learned potential PET-OMat"}, "ground_state": {"method": "r²SCAN+U+rVV10", "program": "dft", "energy_above_hull_meV_per_atom": 73, "magnetic_order": "antiferromagnetic"}, "notes_on_the_results": {"notes": ["In the calculated order, spins are opposed in 2/3 of the Mo–Mo pairs at 7.59 Å and in none at 10.74 Å. The real crystal's pattern can be another.", "It isn't an altermagnet, since a translation takes one spin's atoms to the other's, which makes the two spins' bands the same at every k-point. None of the orders that were searched is one.", "The remaining notes are on the crystal's structure and ground state.", "The gap in r²SCAN+U+rVV10 may be too narrow, but a U on Mo or W can also open a gap in a crystal that is really a metal."]}}